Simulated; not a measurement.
{"formula": "C12H10Mn2N4O10", "space_group": "P2_1/c", "property": "band gap", "method": {"name": "HSE06, without phonons or spin–orbit coupling", "program": "dft", "known_error": "In our tests on eight chalcogenides of divalent manganese, HSE06 missed the measured gap by 0.3 eV on average, and was about 1 eV too narrow in the one oxide."}, "notes": ["HSE06's band edges were sought on its k-mesh, at points where the ground state's bands lie at or near their edges, and where its own levels pointed to a narrower gap. So a place that symmetry doesn't fix is usually taken from those bands, and is only rough.", "Excitations within a partly filled d shell can absorb light far below this gap.", "Coordinates of k are in the reciprocal axes of the conventional cell.", "The remaining notes are on the crystal's structure and ground state.", "r²SCAN+rVV10 can choose the wrong magnetic order, or give one to a crystal that really has none."], "values": {"band_gap_eV": 3.16, "gap_type": "direct", "valence_top_at": "near k = (0.13, 0.06, −0.48)", "conduction_bottom_at": "near k = (0.13, 0.06, −0.48)", "least_direct_gap_eV": 3.16}, "structure": {"cell": {"a": 7.373, "b": 11.158, "c": 10.814, "beta": 121.44}, "sites": [["Mn", "4e", 0.2025, 0.1745, 0.4848], ["C", "4e", 0.2058, 0.1573, 0.7735], ["C", "4e", 0.2293, 0.0728, 0.8905], ["C", "4e", 0.2509, 0.6167, 0.4746], ["C", "4e", 0.2669, 0.0516, 0.1129], ["C", "4e", 0.2698, 0.5718, 0.6004], ["C", "4e", 0.4106, 0.5477, 0.9635], ["O", "4e", 0.1353, 0.6496, 0.1126], ["O", "4e", 0.1532, 0.2368, 0.28], ["O", "4e", 0.2276, 0.5154, 0.9323], ["O", "4e", 0.244, 0.1155, 0.682], ["O", "4e", 0.4613, 0.6487, 0.9411], ["N", "4e", 0.2354, 0.5442, 0.371], ["N", "4e", 0.2426, 0.1243, 0.0067], ["H", "4e", 0.1627, 0.5982, 0.0511], ["H", "4e", 0.1881, 0.6054, 0.2051], ["H", "4e", 0.2516, 0.7119, 0.4557], ["H", "4e", 0.2774, 0.0955, 0.2059], ["H", "4e", 0.2862, 0.6313, 0.6846]], "relaxed_in": "r²SCAN+rVV10", "starting_structure": "a measured one from the Crystallography Open Database"}, "ground_state": {"method": "r²SCAN+rVV10", "program": "dft", "energy_above_hull_meV_per_atom": 176, "band_gap_eV": 1.44, "magnetic_order": "antiferromagnetic"}, "notes_on_the_results": {"notes": ["The valence bands are as high at the zone-boundary point k = (0.5, 0, −0.5), to within 0.01 eV.", "The remaining notes are on the crystal's structure and ground state.", "Its volume ends 5% smaller than in the measured structure from which it began. The calculation leaves out thermal and zero-point expansion."]}, "run_times": {"this_property": ["HSE06 single point with band energies (76 atoms, 12 k-points, bands at 7 k-points, spin-polarised): 2.4 min on 32 vCPUs (AMD EPYC)."]}}